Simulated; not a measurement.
{"fragment": "IrCl", "formula": "IrCl", "covered_by": "Al(CH3)*, 7 in the cell, or 6.8 a nm²", "face": "IrAl(110)", "about": "Part of a network of reactions for the thermal atomic layer deposition of IrAl on itself. The slab was cut from the crystal at rev-vdW-DF2's lattice (a = 3.006 Å), and is 6.5 Å thick, with its lowest 50% of atoms held and Al and Ir outermost. In rev-vdW-DF2 it had the lowest surface energy, by only 1 to 3%, of 8 endings of 5 low-index faces that aren't polar, each in its smallest cell, at chemical potentials midway between those of the film's equilibria with its two neighbouring solids. In rev-vdW-DF2's tests of this slab with Cl, CO and an adatom, a finer k-mesh than the energies' moved an energy of adsorption by up to 0.04 eV (2.2%), a wider cell (where the site was the same) by 0.02 eV (1.0%), and more held layers by 0.08 eV (4.1%), where the percentages are of those energies' mean size.", "method": "Plane-wave PAW DFT in our DFT code. rev-vdW-DF2 made the structures and vibrations, from starts that learned potentials proposed, and r²SCAN+rVV10, optB88-vdW and RPBE are single points on those structures. optB88-vdW is close kin to rev-vdW-DF2, so their agreement shows little. RPBE has no dispersion, so it binds large fragments too weakly, to the slab and to each other. A star marks what is adsorbed. Energies are electronic, with no zero-point energy unless they say so. PET-MAD ran with D3 dispersion. The slab is Al32Ir32, with its lowest 32 atoms held, in a cell of 1.02 nm² by 25 Å, with a dipole correction. Its k-mesh is 2×2 shifted for structures and 3×3 for energies, which are extrapolated from a Gaussian smearing of 0.2 eV. Each energy had a search for lower electronic states. rev-vdW-DF2's also tested for a magnet, and the other methods have spin only where it found one. In a bond or a structure the slab's atoms are marked (s) and the layer's (l), and z is from the slab's highest atom under the layer alone. Atoms count as bonded within 1.22 times the sum of their covalent radii plus 0.1 Å, and hollows of different stacking aren't told apart. Wavenumbers are with the slab held still, so by the reduced mass the stretch of a bond to one of its atoms is too low, by up to about half where that atom is much the lighter. The layer is held still too, so the stretch of a heavy atom's bond to one of its light atoms can be several times too low. The layer's copies are spectators, and whatever the equation names is added to them. Every structure has that same count, which stay whole on the slab but are arranged anew, and its energy is taken against the layer alone, as its own search arranged it, which needn't be the lowest way. What is added can squeeze the spectators into the rest of a small cell, which can cost more than on a wide face at this coverage. Only a metal atom that is added, bare or in a complex, may bond to spectators, and not if one of its ligands is their like. Any other bond to one counts as another species, and so as another step. Whether such a layer would form, or last at a process's temperature, isn't tested here.", "the_layer_alone_in_rev-vdW-DF2": {"copies_by_their_bonds": {"Al to 2 Al and 2 Ir": 7}, "contacts_of_bonding_length_between_copies": {"Al–Al": 4}}, "known_errors": ["Against 9 binding energies of H, O and small molecules on Ru, Rh and Ir, derived from measurements, the mean absolute error was 0.33 eV (29% of the mean size) in rev-vdW-DF2, 0.49 (43%) in r²SCAN+rVV10, 0.33 (29%) in optB88-vdW and 0.29 (25%) in RPBE. In rev-vdW-DF2, all of them were too strong. RPBE's error is mostly that of NH₃ and two alkanes, which it binds too weakly or not at all. In rev-vdW-DF2, 7 differences between them of over 0.2 eV (0.61 on average) were 25% off, and 100% had the right sign. So rev-vdW-DF2 missed our pass mark (0.2 eV and 25%, with differences under 50% off and 85% right in sign). Trends between faces are barely tested. No measured case had a halogen, a precursor or a large ligand, or was on Mo or a compound.", "In all 26 whole reactions that were checked against tabulated enthalpies (of metal halides, carbonyls and RuO₄), all four methods put the way from the gaseous precursor to the film too far uphill, by a mean 1.6 to 1.9 eV a molecule (47% to 57% of the mean size). Their spread doesn't show this error, and how it's shared among the steps is unknown.", "That check is of clean faces. Among spectators only two values were checked, water's binding among O on Ru and CO's barrier to burning among O on Rh (with 0.44 of a layer, against the measured 0.5), and the mean absolute error was 0.18 eV (20% of the mean size) in rev-vdW-DF2, 0.33 (37%) in r²SCAN+rVV10, 0.18 (21%) in optB88-vdW and 0.27 (30%) in RPBE. These are too few for a pass.", "A lower arrangement may exist. A fragment that is no step's reactant has seldom had such a start.", "Of 161 random states and tops on covered faces, a search twice as long from another seed found one lower by over 0.1 eV for 29 (18%), by 1.12 eV at most, and only a higher one for 25. It found one for 1 of the 2 that had none.", "In 14 random cases with no spin in the narrower cells, VASP's r²SCAN+rVV10 gave the saddles' heights over their two ends within 0.008 eV of this program's on average (1.0% of their mean size), and 0.04 eV at worst."], "search": "The learned potential PET-MAD relaxed 72 starts, and then 48 changes to the lowest. Some were set aside, as it bonded to a spectator (20 starts); a spectator broke up (13 starts); a spectator rose out of contact with the slab (3 starts); it broke up (1 start). Another learned potential relaxed the lowest again. DFT relaxed 2 of the proposed structures.", "reaction": "Ir(solid) + HCl(g) → IrCl* + 0.5 H2(g)", "its_energy_eV": {"covered": {"rev-vdW-DF2": -1.81, "r²SCAN+rVV10": -1.78, "optB88-vdW": -1.95, "RPBE": -1.09, "range": "0.86 eV, 52% of their mean size (0.17 eV without RPBE)", "signs": "agree"}, "clean": {"rev-vdW-DF2": 0.13, "r²SCAN+rVV10": 0.11, "optB88-vdW": -0.04, "RPBE": 0.21}}, "rise_from_the_clean_face_eV": {"rev-vdW-DF2": -1.94, "r²SCAN+rVV10": -1.89, "optB88-vdW": -1.91, "RPBE": -1.3, "range": "0.64 eV, 36% of their mean size (0.05 eV without RPBE)", "signs": "agree"}, "in_rev-vdW-DF2": {"bonded": "Ir to 2 Al and 2 Ir; Ir to a spectator's Al (×4)", "bonded_on_the_clean_face": "Ir to 2 Al and 2 Ir", "bonds_to_the_slab_Å": {"Ir1–Al(s)": [2.44, 2.52], "Ir1–Ir(s)": [2.92, 2.93]}, "own_bonds_Å": {"Ir1–Cl2": 2.37}, "bader_charge_e": -2.87, "bader_charges_e": {"Ir1": -2.37, "Cl2": -0.49}, "work_function_eV": {"the_layer_alone": 3.71, "with_it": 4.73}, "wavenumbers_cm-1": "75 116 122 136 143 293", "to_the_nearest_spectators_Å": ["Ir1–Al(l) 2.54", "Ir1–Al(l) 2.56", "Ir1–Al(l) 2.57", "Ir1–Al(l) 2.58"], "structure_Å": "Ir1 0.00 0.00 1.80; Cl2 -0.33 -0.33 4.13; Al(s) -0.83 -1.18 -0.16; Al(s) 0.95 1.36 -0.08; Ir(s) -1.72 1.37 -0.12; Ir(s) 1.90 -1.13 -0.12; Al(l) 1.02 -2.32 1.97; Al(l) 2.54 0.19 2.01; Al(l) -2.56 -0.18 1.93; Al(l) -0.81 2.44 1.99"}, "run_times": ["a search for a fragment's layers with the learned potential PET-MAD (124 atoms): 3,212 s on 16 vCPUs (AMD EPYC).", "anneals by molecular dynamics, and relaxations with a learned potential, and not DFT (99 atoms): 97 s on one shared H100.", "relaxations with a learned potential, and not DFT, 2 runs (99 to 101 atoms): 1 s each on one shared H100.", "rev-vdW-DF2 relaxation of a slab in our DFT code, 6 runs (99 to 101 atoms): 77 to 846 s each on 16 vCPUs (AMD EPYC, Intel Xeon).", "rev-vdW-DF2 single point on a slab in our DFT code, with a search for lower electronic states, 3 runs (99 to 101 atoms): 41 to 288 s each on 16 vCPUs (AMD EPYC).", "a search for a fragment's poses with the learned potential PET-MAD (66 atoms): 179 s on 16 vCPUs (Intel Xeon).", "a search for a fragment's poses among spectators with the learned potential PET-MAD (101 atoms): 471 s on 16 vCPUs (AMD EPYC).", "r²SCAN+rVV10 single point on a slab in our DFT code, with a search for lower electronic states, 2 runs (99 to 101 atoms): 173 to 281 s each on 16 vCPUs (AMD EPYC, Intel Xeon).", "optB88-vdW single point on a slab in our DFT code, with a search for lower electronic states, 2 runs (99 to 101 atoms): 42 to 54 s each on 16 vCPUs (AMD EPYC).", "RPBE single point on a slab in our DFT code, with a search for lower electronic states, 2 runs (99 to 101 atoms): 41 to 53 s each on 16 vCPUs (AMD EPYC).", "rev-vdW-DF2 force constants of an adsorbate by finite differences in our DFT code (101 atoms): 441 s on 16 vCPUs (Intel Xeon)."]}